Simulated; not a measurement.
{"formula": "Si3N4", "space_group": "P31c", "property": "effective masses", "method": {"name": "r²SCAN without spin–orbit coupling or phonons, as the bare bands' conductivity masses, averaged over each edge's carriers at 300 K", "program": "The DFT code and BoltzTraP2 26.3.1", "known_error": "In our tests against HSE06 with spin–orbit coupling, r²SCAN's mean masses were 8% off for the electrons of 12 semiconductors and 13% off for the holes of nine, which were mostly too light."}, "notes": ["A carrier's mass is the harmonic mean over directions.", "The distance to the next band is the least at one k-point, among the states within 0.1 eV of the edge.", "The remaining notes are on the crystal's structure and ground state.", "The gap in r²SCAN is typically 20 to 30% too narrow, by our tests."], "structure": {"cell": {"a": 7.752, "c": 5.619}, "sites": [["Si", "6c", 0.082, 0.5125, 0], ["Si", "6c", 0.0863, 0.8328, 0.2922], ["N", "2a", 0, 0, 0.2928], ["N", "2b", "1/3", "2/3", 0.9445], ["N", "6c", 0.0034, 0.6852, 0.0386], ["N", "6c", 0.0455, 0.3902, 0.2727]], "relaxed_in": "r²SCAN", "starting_structure": "a calculated one from the Materials Project"}, "values": {"electron_mass_mₑ": 0.84, "electron_masses_by_direction_mₑ": {"in the ab plane": 0.84, "along c": 0.84}, "electron_density_of_states_mass_mₑ": 1.3, "effective_density_of_conduction_states_at_300_K_per_cm3": 3.8e+19, "conduction_bottom_at": "Γ", "distance_to_the_next_conduction_band_eV": 0.0, "hole_mass_mₑ": 1.5, "hole_masses_by_direction_mₑ": {"in the ab plane": 33, "along c": 0.51}, "hole_density_of_states_mass_mₑ": 6.2, "effective_density_of_valence_states_at_300_K_per_cm3": 3.9e+20, "valence_top_at": "M", "distance_to_the_next_valence_band_eV": 0.29}, "measured": ["Measured on Si3N4 (amorphous): electron mass 0.5 m_e (film, approximate value)."], "ground_state": {"method": "r²SCAN", "program": "dft", "energy_above_hull_meV_per_atom": 0, "magnetic_order": "none"}, "notes_on_the_results": {"notes": ["Two bands meet at the conduction bottom."]}, "run_times": {"this_property": ["r²SCAN single point with band energies, 6 runs (28 atoms, 36 k-points): from 7 s (bands at 32 k-points) to 44 s (bands at 320 k-points) on 16 vCPUs (AMD EPYC), summing to 2.8 min.", "r²SCAN single point with band energies (28 atoms, 36 k-points, bands at 1 k-point): 10 s on 4 vCPUs (AMD EPYC).", "BoltzTraP2, band interpolation and Boltzmann transport (28 atoms, 5 bands, 547 irreducible k-points): 10 s on 4 vCPUs (Intel Xeon).", "Together these used 47 vCPU-minutes."]}}